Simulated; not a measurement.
{"formula": "La2SiO4(CN2)", "space_group": "P2_1/c", "property": "lattice thermal conductivity", "of": {"temperature_K": 600}, "method": {"name": "the phonons' Boltzmann equation with three-phonon, four-phonon and isotope scattering, and wave-like tunnelling between branches, on forces from r²SCAN", "program": "The DFT code, phono3py 4.13 and FourPhonon 1.3, with our own scripts for the force constants", "known_error": "In our tests near 300 K, some in PBEsol, crystals that were too anharmonic for this method or had imaginary modes came out at 0.3 to 4 times the measured value."}, "notes": ["The crystal is taken as perfectly ordered, and any mixing of its elements on one kind of site, as in a solid solution, would usually lower the conductivity, and greatly if their masses differ widely.", "An element's sites are numbered in the order in which the structure lists them.", "Wavevectors q are in the reciprocal axes of the conventional cell.", "The remaining notes are on the crystal's structure and ground state.", "The gap in r²SCAN is typically 20 to 30% too narrow, by our tests."], "caution": "Some of these results are doubtful; see the notes after them.", "structure": {"cell": {"a": 6.521, "b": 12.83, "c": 6.663, "beta": 105.29}, "sites": [["La", "4e", 0.0296, 0.1455, 0.3288], ["La", "4e", 0.4128, 0.5987, 0.7188], ["Si", "4e", 0.0919, 0.0994, 0.811], ["C", "4e", 0.4736, 0.6524, 0.2337], ["O", "4e", 0.0246, 0.6656, 0.5425], ["O", "4e", 0.1062, 0.5517, 0.8704], ["O", "4e", 0.222, 0.18, 0.7022], ["O", "4e", 0.2536, 0.007, 0.9122], ["N", "4e", 0.3708, 0.7048, 0.3266], ["N", "4e", 0.4261, 0.0982, 0.3593]], "relaxed_in": "r²SCAN", "starting_structure": "a calculated one from the Materials Project"}, "values": {"conductivity_W_per_m_K": null}, "ground_state": {"method": "r²SCAN", "program": "dft", "energy_above_hull_meV_per_atom": 0, "magnetic_order": "none"}, "notes_on_the_results": {"notes": ["The conductivity isn't settled, since at 600 K the calculated widths of its phonons are on average 9.0% of their frequencies, and we trust this perturbation theory only up to 8%. Without four-phonon scattering, whose calculated rates are unsure once they are so high, the mean width would be 5.6%. The fitted force constants give no imaginary phonon.", "The solution itself came to 1.02 W/(m K), as a mean over directions. That and the figures below may be far off, and count as no values. In our tests, crystals that were too anharmonic mostly came out at 0.4 to 0.9 times their measured conductivities, but CuI at 4 times. The force constants were fitted to the forces in 70 randomly displaced supercells, with Born charges found by perturbation theory with r²SCAN.", "By direction, the solution came to 1.05 W/(m K) along a, 1.07 along b and 0.99 along c, and its principal values are 0.88, 1.07 and 1.11. The lowest lies 30° from the normal to a and b.", "The heat capacity is 2.68 MJ/(m³ K). In displacements as large as classical thermal motion's, the cubic forces are 21% of the harmonic ones. The strongest bonds set that figure, which says little of a loosely held atom. Over all the modes, most of which carry little heat, the phonons' widths are on average 9.0% of their frequencies, and would be 5.6% without four-phonon scattering. Four-phonon collisions make 23% of the scattering of those that carry the heat.", "Half of the heat is carried by phonons below 58 cm⁻¹, and nine tenths below 390, in a spectrum that reaches 2093 and whose widest gap runs from 1304 to 2035. Half is carried by free paths of over 2.9 nm, in modes that hold 0.79% of the heat capacity. Half is carried by phonons that are faster than 2.4 km/s, and half by those that live longer than 1.0 ps. These medians follow whichever modes still carry the heat, so more scattering can raise them.", "By frequency, in steps of 50 cm⁻¹ from zero, the shares of the heat are 39, 29, 7, 4, 4, 4, 2, 3, 4 and 1%, with 5% above 500. By branch, counted from the lowest at each wavevector, the first 6 carry 18, 21, 10, 4, 7 and 1%, and the other 114 together 38%.", "These are the 8 modes with the largest shares of the heat on this mesh of 147 wavevectors, each with its number of equivalent wavevectors, its frequency, speed and lifetime, and their joint share: branch 2 at q = (0, 1/3, 0), ×2, 25 cm⁻¹, 2.8 km/s, 6.8 ps, 3.0%; branch 3 at q = (1/7, 0, 0), ×2, 44 cm⁻¹, 5.5 km/s, 2.0 ps, 2.7%; branch 2 at q = (0, 1/3, 1/7), ×4, 39 cm⁻¹, 3.4 km/s, 2.6 ps, 2.5%; branch 3 at q = (1/7, 0, −1/7), ×2, 52 cm⁻¹, 5.2 km/s, 2.1 ps, 2.5%; branch 5 at q = (0, 1/3, 0), ×2, 53 cm⁻¹, 4.1 km/s, 2.3 ps, 2.3%; branch 2 at q = (1/7, 0, 0), ×2, 22 cm⁻¹, 2.7 km/s, 6.8 ps, 2.2%; branch 2 at q = (1/7, 1/3, −1/7), ×4, 43 cm⁻¹, 3.2 km/s, 2.5 ps, 2.2%; branch 2 at q = (0, 0, 1/7), ×2, 20 cm⁻¹, 2.8 km/s, 6.4 ps, 2.1%. The modes nearest Γ also stand for the longer waves that the mesh misses, so their shares, and those of the lowest frequencies, depend on the mesh. The four-phonon rates are sampled at random, so the lifetime and share of a mode that is scattered mostly that way can be far off.", "It would be 16% higher without four-phonon scattering, the same with one isotope of each element, and the same by relaxation times, which treat every collision as resisting the flow. Tunnelling between modes gives 61% of it, or 0.62 W/(m K), which is left out of the shares of the heat above. Our own correction for the longest sound waves, which phono3py's mesh samples poorly, gives 6% of the conductivity. In grains of 100 nm, whose walls scatter every phonon, it is 1.00 W/(m K), or 98% as much. Of the heat in those grains, tunnelling aside, half is carried below 59 cm⁻¹ and nine tenths below 396, and the lowest three branches carry 48%. With the bulk crystal's tunnelling, the conductivity within such a grain is 1.03 W/(m K) along a, 1.05 along b and 0.97 along c. Tunnelling isn't calculated again for the mean values without four-phonon scattering, with one isotope of each element and in grains, but is held at 0.62 W/(m K).", "By the fitted force constants, the lowest optical mode at Γ is 44 cm⁻¹, with 70% of its kinetic energy on La (36% on La2 and 34% on La1) and 16% on O; and the lowest mode of the waves that double the cell, at q = (0, 1/2, 0), is 29 cm⁻¹, moving the atoms mostly along c, with 68% of its kinetic energy on La (35% on La2 and 33% on La1) and 16% on O. Under 40 cm⁻¹ the fit can be off by tens of cm⁻¹, and can hide a weak instability.", "At 600 K its phonons are strongly damped. Heat then also shifts their frequencies, which is left out, and can change the value by a third or more.", "A separate calculation of its harmonic spectrum, by frozen waves, found no imaginary mode at its own wavevectors."]}, "run_times": {"this_property": ["Drawing of randomly displaced supercells: 5 s on 4 vCPUs (Intel Xeon).", "r²SCAN single point, 74 runs: from 13 s (120 atoms, 2 k-points) to 2.0 min (200 atoms, 6 k-points) on 16 vCPUs (AMD EPYC), summing to 39 min.", "r²SCAN DFPT permittivity and Born charges with their ground state (40 atoms, 18 k-points, further k-points of its own for the field's response): 46 s on 16 vCPUs (AMD EPYC).", "phono3py and FourPhonon, phonon Boltzmann transport with three-phonon scattering and randomly sampled four-phonon processes, after a fit of force constants to given forces (40 atoms, 147 three-phonon q-points): 20 min on 16 vCPUs (AMD EPYC).", "Together these used 16 vCPU-hours."]}}